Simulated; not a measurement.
{"formula": "Ag2GeO3", "space_group": "P2_12_12_1", "property": "orbital make-up of the electronic states", "method": {"name": "r²SCAN, with Löwdin's projections of the states", "program": "our DFT code", "known_error": "In our tests on 61 crystals, our DFT code and VASP agreed within 0.05 eV on a centre and 1 point on a share nine times in ten, but another choice of orbitals often changes a share by 10 to 60% of itself, and typically moves a centre by 0.1 eV, or by 0.3 for an early metal's d and 0.7 for a metal's p."}, "notes": ["Our DFT code projects the states on free atoms' orbitals, made orthogonal by Löwdin's method, and our own script averages over energy, so counts and shares are approximate.", "A shell's centre is the mean energy of the middle 80% of its filled states, over all its element's atoms, and its marks are the means around their 10% and 90% points. Its count includes its share of the bonds, so a formally empty shell has one too.", "What a shell has below the lowest energy that is counted, as in the 2s bands of N, O and F, is left out, so its count can be short.", "Energies are from the valence-band top, and states are counted down to −12 eV, or −17 for Ge 4s. A shell may have gaps between its marks, so its centre is a mean and needn't be a level. Weight in a distant band can pull a mark far out, and the centre too.", "The shares of the highest filled and the lowest empty state are means over any states that are degenerate with them. Those within 0.3 eV can differ, since a flatter band nearby can outweigh that state.", "The remaining notes are on the crystal's structure and ground state.", "r²SCAN puts Cu's and Ag's filled d levels too high, so such a compound's gap is typically 0.8 to 1.5 eV too narrow, and can close."], "caution": "Some of these results are doubtful; see the notes after them.", "structure": {"cell": {"a": 4.655, "b": 6.989, "c": 10.562}, "sites": [["Ag", "4a", 0.0176, 0.1038, 0.2732], ["Ag", "4a", 0.0906, 0.129, 0.6245], ["Ge", "4a", 0.0195, 0.6319, 0.5646], ["O", "4a", 0.1507, 0.9154, 0.9592], ["O", "4a", 0.1947, 0.6435, 0.7108], ["O", "4a", 0.2277, 0.3279, 0.9404]], "relaxed_in": "r²SCAN", "starting_structure": "a calculated one from the Materials Project"}, "values": {"filled_shells": {"Ag 4d": {"electrons_per_atom": 9.8, "centre_eV": -2.47, "lower_mark_eV": -4.2, "upper_mark_eV": -1.0}, "Ge 4s": {"electrons_per_atom": 0.5, "centre_eV": -8.63, "lower_mark_eV": -9.6, "upper_mark_eV": -5.5}, "Ge 4p": {"electrons_per_atom": 1.0, "centre_eV": -5.54, "lower_mark_eV": -7.4, "upper_mark_eV": -2.5}, "O 2p": {"electrons_per_atom": 5.0, "centre_eV": -4.02, "lower_mark_eV": -6.9, "upper_mark_eV": -1.2}}, "shares_within_0.3_eV_of_the_valence_band_top_percent": {"Ag 4d": 54, "O 2p": 38, "Ge 4p": 1, "the rest": 7}, "shares_within_0.3_eV_of_the_conduction_band_bottom_percent": {"Ag 4d": 23, "O 2p": 12, "Ge 4s": 7, "Ge 4p": 1, "the rest": 57}, "shares_of_the_highest_filled_state_percent": {"Ag 4d": 53, "O 2p": 39, "Ge 4p": 1, "the rest": 6}, "shares_of_the_lowest_empty_state_percent": {"Ag 4d": 31, "O 2p": 14, "Ge 4s": 6, "Ge 4p": 1, "the rest": 48}}, "ground_state": {"method": "r²SCAN", "program": "our DFT code", "energy_above_hull_meV_per_atom": 15, "magnetic_order": "none"}, "notes_on_the_results": {"notes": ["The rest of the states lies in shells that aren't named, such as most elements' outer s, or in no orbital, as between the atoms. At the conduction-band bottom it is so large that the named shells are a poor description. Most metals' empty p shells aren't projected on, so their neighbours' counts and shares take in part of that weight."]}, "run_times": {"this_property": ["Our DFT code, r²SCAN single point with density of states (24 atoms, 105 k-points, 576-point k-mesh for the density of states): 1.9 min on 16 vCPUs (Intel Xeon)."]}}